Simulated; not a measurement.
{"formula": "HfZr3Ru4", "space_group": "Pmmm", "property": "Bader charges", "method": {"name": "r²SCAN, with Bader's analysis of the density", "program": "our DFT code", "known_error": "In our tests on over 100 crystals, our DFT code's and VASP's mean charges of an element differed by 0.01 e in the median, and by about 0.3 e at most, in perchlorates, where our DFT code's match a calculation with all the electrons."}, "notes": ["A Bader charge is not an oxidation state: in a salt it's usually smaller, and in an alloy it also counts how the atoms share the space.", "Our own script averages the atoms' charges, and gives any maximum of the density on a bond between two like atoms of a non-metal or metalloid to those atoms.", "Electrons between the atoms, as in an electride, count as an atom's unless the density has a maximum there.", "The values leave out spin–orbit coupling."], "structure": {"cell": {"a": 3.253, "b": 4.596, "c": 9.202}, "sites": [["Hf", "1a", 0, 0, 0], ["Zr", "1c", 0, 0, 0.5], ["Zr", "2r", 0, 0.5, 0.249], ["Ru", "1f", 0.5, 0.5, 0], ["Ru", "1h", 0.5, 0.5, 0.5], ["Ru", "2s", 0.5, 0, 0.2482]], "relaxed_in": "r²SCAN", "starting_structure": "a calculated one from the Alexandria database"}, "values": {"mean_charges_e": {"Hf": 1.56, "Zr": 1.56, "Ru": -1.56}, "mean_basin_volumes_Å3": {"Hf": 13.1, "Zr": 12.9, "Ru": 21.4}}, "ground_state": {"method": "r²SCAN", "program": "our DFT code", "energy_above_hull_meV_per_atom": 1, "magnetic_order": "none"}, "run_times": {"this_property": ["Our DFT code, r²SCAN single point with Bader charges (8 atoms, 616 k-points): 42 s on 4 vCPUs (Intel Xeon)."]}}